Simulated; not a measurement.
{"formula": "AlPSe4", "space_group": "I222", "property": "band gap under pressure", "method": {"name": "r²SCAN+rVV10, from cells of slightly less and more volume with the shape and atoms relaxed, at 0 K", "program": "dft", "known_error": "In our tests of r²SCAN on nine mostly stiff crystals without moments, the gap's dE/d ln V was on average 1.0 eV from the measured one and its dE/dP 7 meV per GPa, though a soft crystal's error per GPa can be many times that."}, "notes": ["Its molecules, chains or layers are only weakly bound to one another, so the modulus, and any slope per GPa, is rough.", "The remaining notes are on the crystal's structure and ground state.", "The gap in r²SCAN+rVV10 is typically 20 to 30% too narrow, by our tests."], "caution": "The crystal's structure or ground state is in some doubt; see the notes after the results.", "values": {"gap_slope_with_pressure_meV_per_GPa": -225, "gap_slope_with_log_volume_eV": 2.72, "least_direct_gap_slope_with_log_volume_eV": 1.1, "hydrostatic_bulk_modulus_GPa": 12.1}, "structure": {"cell": {"a": 5.965, "b": 6.012, "c": 9.348}, "sites": [["Al", "2a", 0, 0, 0], ["P", "2b", 0.5, 0, 0], ["Se", "8k", 0.2274, 0.287, 0.371]], "relaxed_in": "r²SCAN+rVV10", "starting_structure": "a guess, made by putting other elements into another crystal's structure, and relaxing or resizing it with learned potentials"}, "ground_state": {"method": "r²SCAN+rVV10", "program": "dft", "energy_above_hull_meV_per_atom": 18, "band_gap_eV": 1.56, "magnetic_order": "none"}, "notes_on_the_results": {"notes": ["With 2% less and more volume (steps of 0.02 in ln V), and the shape and atoms relaxed, the pressure changes by +0.26 and −0.22 GPa, which is a bulk modulus of 12.1 GPa. Each 1% of volume changes a by 0.10%, b by 0.59% and c by 0.31%.", "The r²SCAN+rVV10 gap changes by −55 meV when squeezed and by +54 meV when stretched, so dE/d ln V is 2.72 eV and dE/dP is −224.9 meV per GPa.", "The least direct gap changes by −21 meV when squeezed and by +23 meV when stretched, so its dE/d ln V is 1.10 eV and its dE/dP is −90.5 meV per GPa.", "The remaining notes are on the crystal's structure and ground state.", "The crystal lies 18 meV per atom above another structure of this formula, one built by analogy with a form of AlPS₄, in space group P-42c."]}, "run_times": {"this_property": ["r²SCAN+rVV10 relaxation in a fixed cell, 8 runs (6 atoms, 245 k-points): from 6 s (1 step) to 27 s (3 steps) on 16 vCPUs, summing to 91 s.", "r²SCAN+rVV10 single point with band energies, 3 runs (6 atoms, 72 k-points, bands at 58 k-points): 13 to 26 s each on 4 vCPUs (Intel Xeon), summing to 53 s.", "Together these used 28 vCPU-minutes."]}}